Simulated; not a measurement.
{"formula": "IrPTe", "space_group": "Pbca", "property": "Seebeck coefficient against doping and temperature", "of": {"carriers": "holes"}, "method": {"name": "Boltzmann equation at a constant relaxation time, on r²SCAN's bands with spin–orbit coupling", "program": "The DFT code and BoltzTraP2 26.3.1", "known_error": "In our only tests with gaps over 1 eV in r²SCAN, on three oxides and TiCoSb, whose gaps reach 2.2 eV, it fell short of all 14 measured coefficients, typically by a third. Our checks add no k-points between the lines that a note describes, so a value can occasionally be off by several times what they show, above all where many bands cross near an edge, as in a supercell."}, "notes": ["Each mass is that of one parabolic band with as many holes and the same conductivity or Seebeck coefficient. Those are of the holes alone, and count the undoped crystal's own among them.", "The values without an axis are for grains of all orientations side by side.", "While one sign of carrier conducts, the coefficient depends on how the relaxation time changes with energy, and not on its length. The second set of values has scattering in proportion to the density of states, which in doped crystals missed measurements by more, nearly always falling short, and sometimes had the wrong sign.", "The highest power factor is sought among the dopings of 10¹⁷ to 10²¹ per cm³ that give the coefficient the carriers' own sign, and leave the Fermi level within 0.5 eV of the gap.", "Doping only moves the Fermi level in the static crystal's bands, which is crude at 10²¹ per cm³. Phonon drag and polarons are left out, and whether the crystal can be so doped or so heated isn't calculated.", "The remaining notes are on the crystal's structure and ground state.", "A real form can lie above another if it is made at high pressure or temperature. DFT can also misrank two forms, as r²SCAN puts rutile above anatase, and hcp Co above bcc."], "caution": "Some of these results are doubtful; see the notes after them.", "structure": {"cell": {"a": 6.069, "b": 6.089, "c": 12.305}, "sites": [["Ir", "8c", 0.0209, 0.174, 0.1418], ["P", "8c", 0.123, 0.5455, 0.1898], ["Te", "8c", 0.1197, 0.2112, 0.9271]], "relaxed_in": "r²SCAN", "starting_structure": "a calculated one from the Materials Project"}, "values": {"net_doping_per_cm3": [1e+18, 1e+19, 1e+20, 1e+21], "seebeck_coefficient_microvolt_per_K": {"300 K": [552, 356, 176, 49], "600 K": [650, 452, 258, 89], "900 K": [599, 498, 303, 118]}, "seebeck_coefficient_with_scattering_by_density_of_states_microvolt_per_K": {"300 K": [488, 292, 114, 30], "600 K": [584, 386, 197, 51], "900 K": [460, 439, 246, 72]}, "seebeck_coefficient_by_axis_microvolt_per_K": {"a": {"300 K": [545, 349, 169, 32], "600 K": [634, 436, 242, 68], "900 K": [602, 480, 284, 99]}, "b": {"300 K": [555, 359, 180, 53], "600 K": [654, 457, 263, 95], "900 K": [594, 505, 310, 126]}, "c": {"300 K": [555, 358, 178, 56], "600 K": [656, 458, 265, 96], "900 K": [599, 504, 309, 123]}}, "conductivity_over_relaxation_time_1e18_per_ohm_m_s": {"300 K": [0.043, 0.43, 4.2, 33], "600 K": [0.038, 0.38, 3.7, 30], "900 K": [0.036, 0.33, 3.2, 26]}, "conductivity_over_relaxation_time_by_axis_1e18_per_ohm_m_s": {"a": {"300 K": [0.04, 0.4, 3.8, 25], "600 K": [0.032, 0.32, 3.1, 21], "900 K": [0.028, 0.25, 2.5, 18]}, "b": {"300 K": [0.024, 0.24, 2.4, 20], "600 K": [0.022, 0.22, 2.1, 18], "900 K": [0.022, 0.19, 1.9, 16]}, "c": {"300 K": [0.066, 0.66, 6.5, 56], "600 K": [0.06, 0.6, 5.9, 51], "900 K": [0.06, 0.53, 5.2, 45]}}, "undoped_seebeck_coefficient_microvolt_per_K": {"600 K": -86, "900 K": -62}, "undoped_seebeck_coefficient_with_scattering_by_density_of_states_microvolt_per_K": {"600 K": -453, "900 K": -302}, "undoped_seebeck_coefficient_by_axis_microvolt_per_K": {"a": {"600 K": 99, "900 K": 37}, "b": {"600 K": -160, "900 K": -108}, "c": {"600 K": -137, "900 K": -85}}, "undoped_conductivity_over_relaxation_time_1e18_per_ohm_m_s": {"600 K": 0.00031, "900 K": 0.017}, "undoped_conductivity_over_relaxation_time_by_axis_1e18_per_ohm_m_s": {"a": {"600 K": 0.00022, "900 K": 0.012}, "b": {"600 K": 0.00019, "900 K": 0.011}, "c": {"600 K": 0.00052, "900 K": 0.029}}, "undoped_carriers_of_each_sign_per_cm3": {"600 K": 3600000000000000.0, "900 K": 2.4e+17}, "fermi_level_below_the_valence_band_top_eV": {"300 K": [-0.1, -0.04, 0.04, 0.19], "600 K": [-0.26, -0.14, -0.01, 0.18], "900 K": [-0.44, -0.27, -0.08, 0.15]}, "conductivity_mass_in_electron_masses": {"300 K": [0.65, 0.65, 0.67, 0.85], "600 K": [0.74, 0.74, 0.76, 0.93], "900 K": [0.87, 0.87, 0.89, 1.1]}, "seebeck_mass_in_electron_masses": {"300 K": [1.6, 1.6, 1.7, 1.7], "600 K": [1.7, 1.7, 1.7, 1.6], "900 K": [1.6, 1.6, 1.6, 1.5]}, "highest_power_factor_over_relaxation_time_1e10_W_per_m_K2_s": {"300 K": 14, "600 K": 32, "900 K": 43}, "doping_at_that_power_factor_per_cm3": {"300 K": 2e+20, "600 K": 4e+20, "900 K": 5e+20}, "seebeck_coefficient_at_that_power_factor_microvolt_per_K": {"300 K": 125, "600 K": 160, "900 K": 177}, "gap_of_these_bands_eV": 1.06}, "ground_state": {"method": "r²SCAN", "program": "dft", "energy_above_hull_meV_per_atom": 36, "magnetic_order": "none"}, "notes_on_the_results": {"notes": ["The undoped crystal's own electrons and holes change the coefficient by 10 μV/K or more up to 10¹⁸ per cm³ at 900 K, and the second set's often at heavier doping and lower temperature too. Those values hang on the gap, and on giving electrons and holes the same relaxation time. r²SCAN usually makes a gap too narrow. HSE06 gives these bands a gap of 1.54 eV.", "The bands have a gap of 1.06 eV, against a gap of 1.05 eV without spin–orbit coupling.", "The sums count the calculated bands' states within 1.2 eV of the band edges, with BoltzTraP2's limit on the Fermi function's argument (fd._FD_XMAX) set to 60. For the second set, our script finds the mean squared velocity at each energy in bins of 0.005 meV, on up to eight randomly shifted k-meshes.", "BoltzTraP2 interpolated the bands from 1,143 k-points that symmetry leaves distinct, and misses further points near the edges by about 1 meV. The crystal's lattice planes lie up to 12.3 Å apart, so each k-point near a band edge was put on a line of 16 across the zone, at right angles to those planes. As a check, the sums were repeated with lines of half as many, and with a Fourier series that is smoother from one line to the next, each time with other random shifts. That changes the given tables of Seebeck coefficients and conductivities by 3% or less, with a coefficient's size taken as at least 86 μV/K and at most 500.", "The undoped values hang on the gap, and the coefficient above all on the assumption that electrons and holes have the same relaxation time. At 600 K they hold only for a perfect crystal, since a real one's defects can outnumber so few carriers. At 300 K so few carriers cross the gap that they aren't given.", "The remaining notes are on the crystal's structure and ground state.", "Another structure of this formula, one built by analogy with a form of IrAsTe, in space group P2_13, lies 28 meV per atom below the crystal.", "Without spin–orbit coupling, a narrow gap in r²SCAN of a compound of Sb, Te, Hg or Tl can be too wide as well as too narrow."]}, "run_times": {"this_property": ["r²SCAN+SOC single point with band energies, 4 runs (24 atoms, 24 k-points): from 36 s (bands at 27 k-points) to 2.1 min (bands at 113 k-points) on 16 vCPUs (AMD EPYC), summing to 5.6 min.", "r²SCAN+SOC single point with band energies, 7 runs (24 atoms, 24 k-points): from 2.1 min to 7.2 min (both of those: bands at 129 k-points) on 16 vCPUs (Intel Xeon), summing to 34 min.", "BoltzTraP2, band interpolation and Boltzmann transport, 3 runs (24 atoms, 18 bands): from 28 s (596 irreducible k-points) to 42 s (1,143 irreducible k-points) on 4 vCPUs (AMD EPYC), summing to 99 s.", "Together these used 11 vCPU-hours."]}}